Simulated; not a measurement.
{"material": "amorphous SiO₂/largely crystalline HfO₂ with an oxide layer of 75% Zr and 25% Ca", "family": "dipole layers between amorphous silica and largely crystalline hafnia", "design": {"dopant": "Zr", "codopant": "Ca", "share": 25}, "added_cations_1e14_per_cm2": {"Ca": 1.81, "Zr": 5.44}, "method": "Learned potentials made this structure. NEP89 quenched the two films, and PET-MAD relaxed them, and then, with every mass set to 25 u, melted the middle of the stack at 5000 K, held it at 3200 K for 4.5 ps, cooled it to 1400 K in 9 ps and then to 100 K, and relaxed it. r²SCAN at 500 eV (PAW, Γ point, dipole correction) then relaxed it for up to 12 steps, towards 0.12 eV/Å. Atoms tagged 0 stayed where the potentials put them, and those tagged 2 moved as one body. The undoped stacks' and crystalline oxides' values were calculated beforehand in the DFT code, with the same PAW files. A threshold shift is the vacuum step of a blank, which is the same stack with a layer of HfO₂, less this stack's.", "check_against_measurements": "This method missed its check: for six elements, differences between mean shifts were 0.32 V off, where 0.25 was allowed and predicting no change gives 0.44. That supports a large change's direction, and not its size. The other quantities are unchecked. No measured shift was compared for Ca. No measured shift was compared for Zr.", "limits": "There is no silicon channel, gate metal or fixed charge, and the layer was put at the interface by hand. The potentials have no explicit long-range electrostatics. PET-MAD's energies favour large dipoles more than r²SCAN's do, so it probably exaggerates differences between layers. The slab's free faces can set its gap. The melt's height is fixed by an assumed volume for each oxide, which the added thickness mostly repeats.", "note": "This is one small glass. Its step scatters from glass to glass by 0.6 to 1.2 V, depending on the layer, so only the mean of many is a prediction. A state's shares are as the DFT code divides it among the atoms, and another division would give other shares.", "zero_of_the_shifts": "The blank only adds HfO₂ to HfO₂, which should shift nothing, yet its vacuum step lies 0.26 ± 0.05 V from that of the stack with no layer, for an unknown cause. So the zero of these shifts is unsure by about that much, and those from the blank were mostly more negative than the measured ones.", "threshold_shift_of_all_cells_V": {"mean": -0.308, "standard_error": 0.065, "cells": 126, "mean_from_the_stack_with_no_layer": -0.053}, "r2SCAN": {"vacuum_step_hafnia_less_silica_eV": -2.612, "slab_gap_eV": 2.518, "highest_filled_state_shares": {"O": 0.93, "Si": 0.06, "Hf": 0.0, "Zr": 0.0, "Ca": 0.01}, "lowest_empty_state_shares": {"O": 0.36, "Si": 0.0, "Hf": 0.37, "Zr": 0.26, "Ca": 0.0}, "threshold_shift_V": 1.323, "largest_force_left_eV_per_angstrom": 0.452, "dopants": {"Ca": {"effective_coordination_number": 5.37, "oxygen_bond_angstrom": 2.409, "share_of_its_oxygens_on_Si": 0.83, "share_of_its_oxygens_on_Hf": 0.0}, "Zr": {"effective_coordination_number": 4.88, "oxygen_bond_angstrom": 2.058, "share_of_its_oxygens_on_Si": 0.46, "share_of_its_oxygens_on_Hf": 0.54}}, "Si_O_Si_bridges": 40, "oxygens_on_one_Si": 16, "O_O_bonds": 0}, "structure_from_the_learned_potentials": {"cell_angstrom": [10.5, 10.5, 29.0], "elements": "O O O Si O Si Si Si Si O O O Si O O Si O O Si O Si O O Si O Si O Si O Si O O O O O Si O O Si O Si O O O O O O Si O O O O O O O Si O Si Si Si Si O Si O O O O O Si O O O O Hf O Hf Hf O O O O O O O O O Hf Hf O O O Hf O Hf O O O O Hf O Hf O O O Hf O Hf Hf O O O O Hf Hf Hf O Hf Hf O Hf O O O Hf Hf Hf O O O Hf O Hf O O O O O O O O Hf O O O O Zr O O O Zr O Zr Zr O Ca O Zr Zr Ca O O O O O O O", "tags": "1010011110010111110000110000100011111101010100100001000111101011010101002212212212222111212111222221221121112122122111121111221212211121211112221111111111111111111111", "positions_angstrom": [[2.194, 5.005, 10.429], [8.64, 5.703, 7.511], [2.175, 9.726, 9.149], [5.654, 4.928, 6.702], [6.681, 10.021, 8.811], [5.38, 0.402, 8.618], [2.887, 4.582, 14.482], [4.471, 7.606, 11.371], [1.243, 4.617, 9.128], [6.353, 4.644, 8.148], [8.553, 8.902, 7.393], [3.791, 5.866, 14.937], [1.719, 0.686, 8.492], [10.454, 0.452, 11.929], [7.893, 7.311, 12.732], [9.116, 0.258, 11.005], [4.84, 0.983, 10.05], [2.674, 4.558, 12.885], [2.967, 1.622, 5.923], [2.766, 3.223, 5.612], [8.082, 9.222, 8.89], [2.188, 3.916, 7.981], [9.487, 6.658, 15.068], [3.412, 4.746, 11.42], [8.873, 7.211, 5.364], [7.969, 4.474, 8.358], [9.904, 9.843, 5.352], [2.728, 4.519, 6.566], [1.451, 7.07, 14.577], [0.227, 0.651, 5.893], [0.451, 7.987, 6.734], [4.494, 1.259, 5.43], [9.01, 3.529, 12.339], [9.336, 9.993, 9.589], [7.963, 4.254, 9.955], [3.396, 8.786, 8.657], [1.626, 1.469, 9.885], [7.81, 7.988, 9.963], [8.563, 2.838, 5.97], [4.12, 3.381, 10.983], [8.208, 5.837, 5.94], [8.635, 1.716, 10.548], [2.876, 1.287, 7.517], [6.511, 2.657, 11.546], [8.455, 3.114, 7.584], [5.592, 3.574, 5.836], [4.462, 5.986, 11.489], [9.53, 8.482, 6.18], [0.432, 0.506, 7.509], [6.58, 5.996, 5.893], [1.726, 0.815, 5.231], [4.108, 8.141, 9.917], [4.114, 5.325, 6.827], [0.811, 6.047, 8.52], [7.326, 1.817, 5.555], [0.068, 7.869, 14.761], [4.361, 1.272, 12.521], [5.043, 2.085, 11.3], [7.462, 8.322, 11.541], [1.43, 6.865, 7.268], [8.049, 3.137, 11.156], [1.761, 5.754, 6.117], [10.44, 10.029, 16.842], [0.027, 3.783, 9.602], [8.563, 4.352, 5.285], [5.854, 8.324, 11.694], [5.712, 1.647, 7.669], [4.426, 9.772, 7.919], [5.797, 2.002, 6.098], [10.168, 8.965, 13.721], [2.737, 7.598, 7.898], [9.898, 2.016, 5.589], [8.151, 3.066, 21.956], [9.625, 10.065, 23.34], [6.688, 8.33, 20.105], [9.627, 3.065, 23.34], [1.788, 8.315, 22.237], [6.785, 6.587, 18.182], [0.421, 4.813, 23.708], [2.901, 6.565, 21.952], [3.645, 8.46, 16.362], [5.622, 6.567, 21.759], [8.48, 1.316, 23.769], [3.229, 4.815, 23.767], [8.149, 6.568, 21.956], [5.215, 0.418, 15.252], [5.507, 3.065, 19.578], [5.357, 10.261, 19.686], [0.42, 8.316, 23.711], [6.647, 5.393, 15.454], [5.621, 10.065, 21.759], [2.722, 1.488, 18.221], [4.119, 7.984, 19.512], [0.1, 6.642, 19.635], [0.374, 3.064, 21.752], [5.669, 1.314, 23.716], [2.903, 3.065, 21.952], [8.48, 8.317, 23.769], [4.375, 3.064, 23.342], [4.24, 4.76, 20.016], [7.038, 1.316, 22.244], [3.228, 1.316, 23.766], [0.327, 8.56, 16.26], [5.466, 8.023, 14.543], [7.04, 4.816, 22.242], [6.367, 9.747, 18.021], [5.41, 6.465, 19.658], [10.41, 10.224, 19.72], [0.372, 10.064, 21.753], [6.832, 4.769, 20.092], [0.372, 6.566, 21.754], [8.481, 4.818, 23.768], [7.911, 8.336, 18.364], [7.036, 8.316, 22.246], [1.79, 4.813, 22.237], [1.479, 1.261, 20.073], [5.549, 9.302, 16.182], [5.112, 4.589, 16.375], [9.487, 4.748, 19.693], [4.372, 10.064, 23.343], [1.447, 8.283, 19.92], [1.419, 3.189, 18.236], [1.487, 4.939, 20.172], [8.03, 4.956, 18.285], [1.789, 1.315, 22.236], [9.625, 6.566, 23.34], [9.394, 8.356, 19.874], [5.67, 4.814, 23.713], [10.277, 0.634, 15.726], [4.373, 6.564, 23.343], [5.624, 3.064, 21.758], [0.09, 3.02, 19.74], [9.375, 4.198, 16.966], [3.997, 3.425, 14.971], [3.227, 8.315, 23.765], [4.189, 1.527, 19.74], [0.42, 1.316, 23.708], [6.636, 1.328, 20.071], [3.983, 3.221, 17.876], [9.449, 1.446, 19.636], [2.779, 4.744, 18.615], [2.9, 10.065, 21.953], [8.149, 10.066, 21.956], [5.668, 8.315, 23.718], [9.314, 6.665, 17.95], [3.546, 1.325, 14.512], [8.019, 9.843, 11.813], [2.398, 9.908, 14.151], [1.537, 4.453, 15.373], [0.574, 0.334, 13.889], [6.45, 3.729, 17.755], [3.309, 7.896, 14.374], [2.721, 8.447, 18.217], [1.792, 1.827, 13.405], [0.505, 2.871, 11.501], [7.461, 8.385, 16.174], [0.141, 5.49, 16.365], [7.311, 7.061, 14.626], [2.649, 0.076, 11.354], [2.677, 1.296, 16.285], [3.355, 8.214, 12.373], [4.257, 5.87, 17.688], [1.156, 10.233, 17.981], [3.74, 10.153, 18.33], [9.214, 9.905, 17.887], [1.444, 6.299, 17.932]]}, "structure_after_r2SCAN": {"cell_angstrom": [10.5, 10.5, 29.0], "elements": "O O O Si O Si Si Si Si O O O Si O O Si O O Si O Si O O Si O Si O Si O Si O O O O O Si O O Si O Si O O O O O O Si O O O O O O O Si O Si Si Si Si O Si O O O O O Si O O O O Hf O Hf Hf O O O O O O O O O Hf Hf O O O Hf O Hf O O O O Hf O Hf O O O Hf O Hf Hf O O O O Hf Hf Hf O Hf Hf O Hf O O O Hf Hf Hf O O O Hf O Hf O O O O O O O O Hf O O O O Zr O O O Zr O Zr Zr O Ca O Zr Zr Ca O O O O O O O", "tags": "1010011110010111110000110000100011111101010100100001000111101011010101002212212212222111212111222221221121112122122111121111221212211121211112221111111111111111111111", "positions_angstrom": [[2.026, 4.879, 10.445], [8.64, 5.703, 7.511], [2.093, 9.708, 9.09], [5.654, 4.928, 6.702], [6.681, 10.021, 8.811], [5.388, 0.403, 8.609], [2.953, 4.638, 14.372], [4.431, 7.582, 11.367], [1.162, 4.574, 9.06], [6.353, 4.644, 8.148], [8.553, 8.902, 7.393], [3.825, 5.955, 14.792], [1.719, 0.686, 8.492], [10.344, 0.546, 11.902], [7.936, 7.399, 12.804], [9.015, 0.306, 10.977], [4.876, 0.977, 10.057], [2.758, 4.582, 12.789], [2.967, 1.622, 5.923], [2.766, 3.223, 5.612], [8.082, 9.222, 8.89], [2.188, 3.916, 7.981], [9.526, 6.895, 15.303], [3.372, 4.724, 11.275], [8.873, 7.211, 5.364], [7.969, 4.474, 8.358], [9.904, 9.843, 5.352], [2.728, 4.519, 6.566], [1.493, 7.244, 14.986], [0.227, 0.651, 5.893], [0.451, 7.987, 6.734], [4.494, 1.259, 5.43], [9.037, 3.475, 12.294], [9.314, 10.012, 9.601], [7.943, 4.298, 9.967], [3.351, 8.811, 8.65], [1.68, 1.446, 9.907], [7.822, 7.99, 9.98], [8.563, 2.838, 5.97], [4.109, 3.391, 10.814], [8.208, 5.837, 5.94], [8.452, 1.711, 10.481], [2.876, 1.287, 7.517], [6.468, 2.753, 11.595], [8.455, 3.114, 7.584], [5.592, 3.574, 5.836], [4.39, 5.983, 11.2], [9.53, 8.482, 6.18], [0.432, 0.506, 7.509], [6.58, 5.996, 5.893], [1.726, 0.815, 5.231], [3.955, 8.374, 10.062], [4.114, 5.325, 6.827], [0.811, 6.047, 8.52], [7.326, 1.817, 5.555], [0.127, 8.096, 15.029], [4.291, 1.367, 12.47], [5.034, 2.138, 11.256], [7.459, 8.321, 11.55], [1.43, 6.865, 7.268], [8.015, 3.158, 11.138], [1.761, 5.754, 6.117], [10.317, 10.49, 16.817], [-0.059, 3.713, 9.465], [8.563, 4.352, 5.285], [5.85, 8.212, 11.696], [5.712, 1.647, 7.669], [4.415, 9.77, 7.938], [5.797, 2.002, 6.098], [10.233, 9.048, 13.855], [2.737, 7.598, 7.898], [9.898, 2.016, 5.589], [7.916, 3.543, 21.927], [9.39, 10.542, 23.312], [6.297, 8.793, 20.06], [9.392, 3.542, 23.312], [1.553, 8.792, 22.209], [6.602, 7.044, 18.168], [0.186, 5.29, 23.68], [2.666, 7.042, 21.924], [3.668, 8.859, 16.391], [5.387, 7.044, 21.73], [8.245, 1.794, 23.74], [2.994, 5.292, 23.738], [7.914, 7.046, 21.928], [5.305, 0.619, 15.03], [5.366, 3.509, 19.54], [5.266, 10.743, 19.656], [0.185, 8.793, 23.683], [6.75, 5.634, 15.628], [5.386, 10.543, 21.731], [2.609, 1.859, 18.239], [3.484, 7.687, 19.195], [-0.094, 7.065, 19.605], [0.139, 3.542, 21.724], [5.434, 1.792, 23.687], [2.668, 3.543, 21.924], [8.245, 8.795, 23.741], [4.14, 3.541, 23.314], [4.107, 5.142, 20.006], [6.803, 1.794, 22.216], [2.993, 1.793, 23.737], [0.397, 8.988, 16.43], [5.477, 8.15, 14.615], [6.805, 5.294, 22.214], [6.196, 10.188, 17.951], [5.234, 6.888, 19.628], [10.213, 10.686, 19.682], [0.137, 10.541, 21.725], [6.648, 5.242, 20.052], [0.137, 7.043, 21.725], [8.246, 5.295, 23.74], [7.758, 8.754, 18.362], [6.801, 8.794, 22.217], [1.555, 5.291, 22.209], [1.297, 1.76, 20.08], [5.595, 9.6, 16.093], [5.103, 4.712, 16.326], [9.287, 5.205, 19.746], [4.137, 10.542, 23.315], [1.136, 8.789, 19.799], [1.372, 3.632, 18.176], [1.32, 5.404, 20.124], [7.888, 5.393, 18.262], [1.554, 1.793, 22.208], [9.39, 7.043, 23.312], [9.102, 8.856, 19.925], [5.434, 5.292, 23.684], [10.165, 0.934, 15.566], [4.138, 7.041, 23.314], [5.389, 3.542, 21.73], [-0.052, 3.503, 19.649], [9.368, 4.476, 17.177], [4.032, 3.503, 14.91], [2.992, 8.792, 23.736], [4.06, 1.948, 19.709], [0.185, 1.794, 23.68], [6.506, 1.8, 20.066], [3.894, 3.578, 17.866], [9.294, 1.934, 19.578], [2.731, 5.226, 18.573], [2.665, 10.543, 21.925], [7.914, 10.544, 21.928], [5.433, 8.792, 23.69], [9.095, 7.128, 18.04], [3.518, 1.398, 14.461], [7.947, 9.869, 11.807], [2.416, 10.03, 14.074], [1.587, 4.529, 15.246], [0.526, 0.465, 13.795], [6.415, 4.01, 17.792], [3.363, 8.003, 14.476], [2.403, 8.868, 18.049], [1.752, 1.973, 13.465], [0.534, 2.921, 11.402], [7.492, 8.731, 16.159], [0.244, 5.519, 16.309], [7.371, 7.269, 14.719], [2.775, 0.006, 11.262], [2.884, 1.399, 16.37], [3.373, 8.063, 12.49], [4.235, 6.045, 17.45], [0.968, 10.877, 17.95], [3.466, 10.371, 18.713], [9.076, 10.313, 17.829], [1.228, 6.59, 17.827]]}, "run_times": ["melt and quench of 2 cells with the learned potential PET-MAD, 64 runs (166 atoms): 1,982 to 6,646 s each on 4 vCPUs (AMD EPYC, Intel Xeon).", "r²SCAN relaxation, 126 runs (166 atoms): 110 to 870 s each on 16 vCPUs (AMD EPYC, Intel Xeon).", "HSE06 single point, 4 runs (166 atoms): 451 to 991 s each on 16 vCPUs (AMD EPYC, Intel Xeon)."]}